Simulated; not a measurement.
{"title": "Selective deposition: binding and first reactions of AlMe₂(OiPr) [isopropoxodimethylaluminium] on amorphous Si₃N₄ with 4.3 NH₂ and 4.3 NH per nm²", "notation": "A star marks what is bound to the surface. Me is methyl and OiPr is isopropoxo.", "series": [{"series": "Selective deposition: AlMe₂(OiPr) [isopropoxodimethylaluminium] on each surface", "what_changes": "the surface"}, {"series": "Selective deposition: each precursor on amorphous Si₃N₄ with 4.3 NH₂ and 4.3 NH per nm²", "what_changes": "the precursor"}], "method": {"slab": "The slab was cut from a glass that learned NEP potentials quenched from the melt, and that r²SCAN+rVV10 relaxed to zero stress. Its lower part is held, and the cut bonds there are capped with H. The learned PET-MAD-S 1.6 annealed both the glass and the slab's top, and r²SCAN+rVV10 then chose among several forms. For this record DFT relaxed all but the 39 held atoms of the slab's 105 (Si₃₁N₄₆H₂₈), in a periodic cell of 10.73 by 10.87 Å at 87° (1.16 nm²) that is 32.5 Å high.", "dft": "Plane-wave PAW DFT, with a cutoff of 540 eV (around which the plane waves fade out), the Γ point alone, Gaussian smearing of 0.01 eV and a dipole correction. Each gas is one molecule in a box, at the same cutoff. Structures were converged on r²SCAN+rVV10's own forces, to 0.03 eV/Å unless a doubt says otherwise, by our optimiser, in which a learned potential only chooses the next point. Each energy is then a single point with a search for lower electronic states, magnetic ones included. The values in HSE06-D3(BJ), optB88-vdW, rev-vdW-DF2 and ωB97M-V are such single points on r²SCAN+rVV10's structures, and not those methods' own minima or saddles.", "search_for_poses": "Poses of the whole molecule were proposed by the learned potential PET-MAD-S 1.6.0 and another learned potential, from 240 starts and by brief heating. DFT relaxed 6 of the lowest. The bound state is the lowest that stayed whole, of those and of the reactions' own starts, and a lower one may exist.", "search_for_reactions": "The sorts of reaction were chosen by rule, from the molecule's groups and the face's sites. Each was searched with the potential PET-MAD (PET-MAD-S 1.6, learned from r²SCAN without spin), with D3(BJ) added, from many docked starts at a few sites of each kind and from the lowest poses, by climbing from half-made bonds and by driving them. A second search with a learned potential proposed further paths. DFT followed the likeliest paths of the likeliest sorts, going by their tops and by how firmly their products are held. A product is its own path's, and a lower one may lie at another site. A saddle has a negative curvature in DFT, and was followed down on both sides. No barrier was searched for between the gas, the bound state and a path's own start, unless its outcome or doubts say so. A lower path, or another reaction altogether, may exist.", "warnings": "The optimiser's points go through the program's interface for dynamics, which can warn of a trajectory's energy whenever the search jumps to an unrelated structure. A real change of electronic state at a given structure shows against its single point, and is then listed as a doubt.", "states": "All of these are r²SCAN+rVV10's, unless a key names another method. An atom's number is its place in the cell, and a bonded neighbour is any atom within about 1.3 times the sum of the covalent radii, which at a saddle can be a mere contact. Energies count from the surface before the step, with any arriving gas far away. An imaginary wavenumber is from DFT's curvature along a direction that the optimiser's model gave, so its size is a lower limit. A slab's gap and edges are those of the whole thin slab at its k-points, surface states and underside included, so they aren't the material's own. Where a molecule has no bound empty level, its LUMO is a state of its box. The dipole is the whole cell's, and is positive where its positive end is on top. Lists of vibrations hold the other atoms still, and so can give a smaller imaginary one. Positions are those of the molecule and the atoms that hold it, with the vacuum along +z."}, "known_errors": ["This method's transition states missed our check against measurements: r²SCAN+rVV10 put 18 of 19, mostly of small molecules on silicon and metals, lower against the gas than experiments do, and was off by 0.38 eV on average (76% of their mean size, or 3.7 decades in a rate at 250 °C), and rev-vdW-DF2 by 0.30 eV (59%). A second check judged r²SCAN+rVV10's mean errors by pass marks that we fixed beforehand. Its measurements are mostly of small molecules, and its desorptions mostly of weakly bound ones, near 200 K. The 55 free-energy barriers to desorption from metals were 22% off, mostly too high, which passes, but is no better than guessing one value for all (rev-vdW-DF2 was 30% off, mostly too low, and misses). Without Au and Ag r²SCAN+rVV10's error is 32%, which would miss. The 31 on bare oxides and graphite were 18% off, which passes (rev-vdW-DF2 was 29% off, and misses). The 20 prefactors of desorption were 1.5 decades off, mostly too high, which only just passes, but is no better than guessing one value for all. The 16 free-energy barriers to a first reaction on metals were 26% off, mostly too low, which misses (rev-vdW-DF2 was 26% off, mostly too low, and misses). The 14 free-energy barriers to a layer's decomposition on metals were 51% off, mostly too high, which misses, and is no better than guessing one value for all (rev-vdW-DF2 was 50% off, and misses). The worst was four times too high, in a perfect layer that left its fragments no free site, and 3 more layers gave no value. The 10 chances that a precursor reacts at a collision were 4.2 decades off, too high in 8, which misses, and is no better than guessing one value for all (rev-vdW-DF2 was 4.0 decades off, too high in 8, and misses). About half of those references are our estimates from the dose that saturates a face, whereas the calculation is for its best site. The 12 chances that H₂ or CH₄ reacts at a collision with a metal were 1.6 decades off, too high in 12, which passes (rev-vdW-DF2 was 1.0 decades off, too high in 10, and passes). The 43 full layers' densities were 27% off, which misses. On metals the outcome was right for 42 of 43 molecules that react on heating, and 18 of 27 that leave whole, which misses. Another 5 of its slowest cases hadn't ended. No rate was checked for a precursor of Mo, Ru or Hf, on a native oxide, or for any precursor on a layer.", "In r²SCAN+rVV10, 39 bound states moved by 0.02 eV on average (1% of the binding), and by 0.2 eV at most. The tops of 34 fastest reactions moved by 0.11 eV (11% of the barrier): four were lower by 0.1 to 0.5 eV, and three were higher, the worst by 0.8 and 1.2 eV. Once a slower reaction's top fell by 0.5 eV, which made it the fastest. Both searches share their potentials and their rules for sites, so they can miss the same path.", "Outside the rates, energies are electronic ones, extrapolated to no smearing, with no zero-point, thermal or entropy terms and no spin–orbit coupling. They hold for this slab and coverage, and the slab's size wasn't varied for this case.", "The face is one ideal slab, without steps, defects or impurities other than any that its description names, and it carries one such molecule in each cell.", "These are calculated steps on ideal slabs, and no forecast of whether or where a film grows, even where the methods agree. A rule that we built on such steps called 22 of 50 published cases of selective deposition rightly (44%), where always saying “no selectivity” gets 25.", "The Si₃N₄ slab isn't in its lowest form. The values here count from the slab as it was prepared, unless they say otherwise."], "doubts": ["This is one patch of 1.2 nm² of one glass, whose sites differ from each other and from other patches'. Its top has tetrahedra that share an edge, which may be unusually reactive."], "binding": {"value": {"quantity": "adsorption energy, which is negative where it binds. With its sign turned it's the barrier to desorption, if none lies in the way of adsorption", "eV": {"r²SCAN+rVV10": -1.98, "HSE06-D3(BJ)": -2.11, "optB88-vdW": -1.99, "rev-vdW-DF2": -1.76, "ωB97M-V": -2.0}, "agreement": "The slab's 5 methods with dispersion agree on the sign, and span 0.35 eV, or 18% of r²SCAN+rVV10's value."}, "relaxed_poses_above_the_lowest_in_r²SCAN+rVV10_eV": "0.00, 0.06, 0.06, 0.09, 0.13, 0.55. These are the relaxations' own energies, before any search for a lower magnetic state.", "held_by": "1 bond between its Al and the face's N and 2 hydrogen bonds between its O and the face's H", "shortest_distances_Å": {"its Al to the face's N": 2.02, "its O to the face's H": 2.04}, "its_most_stretched_bond": "Al–O, by 4%", "states": {"the surface alone": {"bonded_neighbours_Å": {"N97": "H98 1.01, H99 1.01, Si63 1.72", "H99": "N97 1.01"}, "bader_charges_e": {"N97": -1.57, "H99": 0.38}, "gap_eV": {"r²SCAN+rVV10": 3.77, "HSE06-D3(BJ)": 4.4}, "band_edges_from_the_vacuum_eV": {"r²SCAN+rVV10": {"highest_filled": -4.53, "lowest_empty": -0.76}, "HSE06-D3(BJ)": {"highest_filled": -5.15, "lowest_empty": -0.75}}, "dipole_e_Å": 0.48}, "the free molecule": {"bonded_neighbours_Å": {"Al106": "O118 1.70, C107 1.94, C111 1.95"}, "bader_charges_e": {"Al106": 2.4}, "homo_lumo_gap_eV": {"r²SCAN+rVV10": 5.97, "HSE06-D3(BJ)": 6.39}}, "the bound molecule": {"bonded_neighbours_Å": {"N97": "H99 1.02, H98 1.02, Si63 1.82, Al106 2.02", "H99": "N97 1.02", "Al106": "O118 1.77, C107 1.97, C111 1.98, N97 2.02"}, "bader_charges_e": {"N97": -1.63, "H99": 0.4, "Al106": 2.46, "sum over the atoms from the gas": 0.0}, "gap_eV": {"r²SCAN+rVV10": 3.96, "HSE06-D3(BJ)": 4.74}, "dipole_e_Å": 0.03}}, "vibrations": {"method": "r²SCAN+rVV10, harmonic, with imaginary wavenumbers written as negative", "moving_atoms": "C5H17AlNO", "zero_point_energy_less_the_reactants_eV": 0.11, "wavenumbers_per_cm": [3464, 3385, 3310, 3289, 3102, 3091, 3088, 3080, 3076, 3066, 3060, 3042, 3010, 3006, 2980, 2979, 2908, 1555, 1497, 1489, 1476, 1473, 1452, 1448, 1441, 1440, 1399, 1380, 1370, 1356, 1241, 1215, 1192, 1191, 1184, 1146, 1142, 1030, 1022, 997, 931, 919, 848, 793, 732, 722, 711, 677, 649, 628, 605, 591, 559, 536, 475, 434, 405, 342, 289, 267, 242, 229, 197, 186, 152, 139, 135, 121, 115, 104, 85, 75, 58, 55, 40]}, "positions_Å": "Si63 1.45 4.23 12.32; N97 1.51 4.98 13.98; H98 1.37 5.99 13.84; H99 0.69 4.66 14.49; Al106 2.94 4.83 15.39; C107 4.41 6.03 14.85; H108 5.20 5.95 15.62; H109 4.13 7.08 14.77; H110 4.85 5.74 13.89; C111 1.87 5.36 16.97; H112 2.45 5.42 17.89; H113 1.05 4.65 17.17; H114 1.41 6.34 16.84; C115 4.98 3.16 17.38; C116 3.82 2.48 16.67; C117 4.15 1.02 16.35; O118 3.50 3.16 15.46; H119 5.23 2.63 18.31; H120 4.74 4.19 17.64; H121 5.87 3.16 16.74; H122 2.95 2.50 17.34; H123 3.33 0.55 15.80; H124 5.05 0.97 15.73; H125 4.33 0.46 17.27"}, "reactions": [{"sort": "exchange of its OiPr with the face's N–H", "equation": "N–H* + AlMe₂(OiPr) → N–AlMe₂* + iPrOH", "outcome": "DFT's search first gave a path at whose start a proton had already moved. DFT drove that back, to a minimum at about -1.93 eV in r²SCAN+rVV10, and the saddle on that way is the one given. The rest of the path has none, and any doubts or notes on a saddle are that part's. The other proposed paths weren't followed again.", "doubts": ["Some of these results are doubtful; see the notes after them."], "values": [{"quantity": "barrier, from the bound molecule to the highest saddle", "eV": {"r²SCAN+rVV10": 0.66, "HSE06-D3(BJ)": 0.7, "optB88-vdW": 0.68, "rev-vdW-DF2": 0.62, "ωB97M-V": 0.82}, "agreement": "The slab's 5 methods with dispersion span 0.20 eV, or 30% of r²SCAN+rVV10's value."}, {"quantity": "energy of the highest saddle, from the reactants apart", "eV": {"r²SCAN+rVV10": -1.32, "HSE06-D3(BJ)": -1.41, "optB88-vdW": -1.32, "rev-vdW-DF2": -1.14, "ωB97M-V": -1.18}, "agreement": "The slab's 5 methods with dispersion agree on the sign, and span 0.27 eV, or 20% of r²SCAN+rVV10's value."}, {"quantity": "reaction energy with all the products on the surface, from the reactants apart", "eV": {"r²SCAN+rVV10": -1.64, "HSE06-D3(BJ)": -1.76, "optB88-vdW": -1.65, "rev-vdW-DF2": -1.45, "ωB97M-V": -1.6}, "agreement": "The slab's 5 methods with dispersion agree on the sign, and span 0.31 eV, or 19% of r²SCAN+rVV10's value."}, {"quantity": "reaction energy with the by-product in the gas, from the reactants apart", "eV": {"r²SCAN+rVV10": -0.74, "HSE06-D3(BJ)": -0.89, "optB88-vdW": -0.65, "rev-vdW-DF2": -0.6, "ωB97M-V": -0.74}, "agreement": "The slab's 5 methods with dispersion agree on the sign, and span 0.29 eV, or 39% of r²SCAN+rVV10's value."}, {"quantity": "desorption energy of the by-product, which includes the surface's relaxation afterwards, with no barrier searched for", "eV": {"r²SCAN+rVV10": 0.91, "HSE06-D3(BJ)": 0.87, "optB88-vdW": 0.99, "rev-vdW-DF2": 0.84, "ωB97M-V": 0.86}, "agreement": "The slab's 5 methods with dispersion agree on the sign, and span 0.15 eV, or 16% of r²SCAN+rVV10's value."}], "states": [{"state": "the saddle", "lengths_Å": {"H99–N103": 1.25, "N97–Al106": 1.95, "N97–H99": 1.42}, "imaginary_wavenumber_per_cm": 987, "bonded_neighbours_Å": {"N97": "H98 1.02, Si63 1.75, Al106 1.95", "H99": "N103 1.25", "N103": "H105 1.01, H104 1.04, H99 1.25, Si71 1.78", "Al106": "O118 1.79, N97 1.95, C111 1.98, C107 1.98"}, "bader_charges_e": {"N97": -1.84, "H99": 0.49, "N103": -1.52, "Al106": 2.46}, "gap_eV": {"r²SCAN+rVV10": 3.93, "HSE06-D3(BJ)": 4.71}, "dipole_e_Å": 0.01}, {"state": "the path's end", "is": "a minimum", "energy_eV": -1.64, "lengths_Å": {"H104–O118": 1.06, "Al106–N97": 1.85, "N103–H104": 1.53, "H99–N103": 1.01, "Al106–O118": 1.88, "N97–H99": 3.21}, "bonded_neighbours_Å": {"N97": "H98 1.02, Si63 1.71, Al106 1.85", "H99": "N103 1.01", "N103": "H99 1.01, H105 1.02, Si71 1.76", "H104": "O118 1.06", "Al106": "N97 1.85, O118 1.88, C107 1.98, C111 1.99", "O118": "H104 1.06, C116 1.45, Al106 1.88"}, "bader_charges_e": {"N97": -1.96, "H99": 0.39, "N103": -1.51, "H104": 0.62, "Al106": 2.46, "O118": -1.32}, "gap_eV": {"r²SCAN+rVV10": 3.82, "HSE06-D3(BJ)": 4.48}, "dipole_e_Å": 0.38}, {"state": "the surface after the step", "is": "a minimum", "lengths_Å": {"Al106–N97": 1.85, "H99–N103": 1.02, "N97–H99": 3.47}, "bonded_neighbours_Å": {"N97": "H98 1.01, Si63 1.70, Al106 1.85", "H99": "N103 1.02", "N103": "H99 1.02, H105 1.02, Si71 1.80, Al106 2.05", "Al106": "N97 1.85, N103 2.05, C107 1.98, C111 1.98"}, "bader_charges_e": {"N97": -1.97, "H99": 0.4, "N103": -1.64, "Al106": 2.44}, "gap_eV": {"r²SCAN+rVV10": 3.89, "HSE06-D3(BJ)": 4.6}, "band_edges_from_the_vacuum_eV": {"r²SCAN+rVV10": {"highest_filled": -5.17, "lowest_empty": -1.28}, "HSE06-D3(BJ)": {"highest_filled": -5.79, "lowest_empty": -1.2}}, "dipole_e_Å": 0.08, "other_bonds_since_the_reactants": "N103–Al106 formed"}], "vibrations_at_its_top": {"method": "r²SCAN+rVV10, harmonic, with imaginary wavenumbers written as negative", "moving_atoms": "C5H17AlN2O", "zero_point_energy_less_the_reactants_eV": -0.02, "wavenumbers_per_cm": [3554, 3462, 3108, 3105, 3096, 3087, 3082, 3079, 3061, 3051, 3036, 3014, 3007, 2975, 2974, 2899, 1688, 1584, 1527, 1493, 1485, 1472, 1467, 1449, 1447, 1441, 1436, 1397, 1379, 1369, 1353, 1209, 1181, 1178, 1151, 1146, 1065, 1010, 958, 930, 914, 913, 849, 788, 730, 712, 701, 667, 644, 630, 609, 608, 581, 573, 554, 482, 464, 410, 344, 308, 294, 274, 266, 233, 229, 184, 163, 150, 136, 122, 119, 82, 80, 72, 60, 47, 22, -947]}, "positions_Å": {"the saddle": "Si63 1.45 4.23 12.39; Si71 1.31 1.40 13.16; N97 1.37 4.61 14.09; H98 0.67 5.33 14.28; H99 0.97 3.33 14.54; N103 0.96 2.10 14.76; H104 1.83 2.11 15.34; H105 0.18 1.74 15.28; Al106 2.77 4.88 15.41; C107 1.79 5.78 16.88; H108 2.44 6.12 17.69; H109 1.03 5.14 17.34; H110 1.27 6.68 16.54; C111 4.37 5.88 14.82; H112 4.16 6.95 14.76; H113 4.78 5.58 13.84; H114 5.17 5.74 15.56; C115 4.34 1.21 16.52; C116 4.16 2.71 16.71; C117 3.70 3.02 18.13; O118 3.24 3.18 15.76; H119 5.10 0.81 17.20; H120 4.64 0.98 15.49; H121 3.40 0.69 16.72; H122 5.14 3.19 16.56; H123 3.61 4.10 18.28; H124 2.73 2.57 18.32; H125 4.41 2.63 18.87", "the surface after the step": "Si63 1.44 4.25 12.42; Si71 1.29 1.38 13.17; N97 1.38 4.72 14.05; H98 0.92 5.61 14.23; H99 -0.11 1.75 15.03; N103 0.89 1.79 14.87; H105 1.31 1.08 15.46; Al106 1.65 3.60 15.49; C107 0.48 4.12 16.99; H108 0.50 3.40 17.82; H109 -0.58 4.23 16.71; H110 0.78 5.08 17.42; C111 3.50 3.05 15.91; H112 3.64 2.75 16.95; H113 4.21 3.87 15.72; H114 3.80 2.20 15.29"}, "notes_on_the_results": {"doubts": ["Its top is that of an earlier step, on the one way that DFT traced back from its path's start, and another way might be lower."]}}, {"sort": "exchange of its Me with the face's N–H", "equation": "N–H* + AlMe₂(OiPr) → N–AlMe(OiPr)* + CH₄", "reacting_bonds": {"where_the_path's_search_began": "at an NH₂ bonded to one Si, with the proton of a neighbour, an NH₂ bonded to one Si", "bonds_to_form": ["H104–C111", "Al106–N97"], "bonds_to_break": ["N103–H104", "Al106–C111"], "pairs_that_the_search_drew_together": ["H99–N103"], "bonds_free_to_break_or_stay": ["N97–H99"]}, "outcome": "One saddle was found on the path. At the path's start a proton had already moved. Driven back in DFT, that crossed a saddle at about -1.17 eV in r²SCAN+rVV10, which isn't clearly above the rest of the path.", "values": [{"quantity": "barrier, from the bound molecule to the highest saddle", "eV": {"r²SCAN+rVV10": 1.26, "HSE06-D3(BJ)": 1.34, "optB88-vdW": 1.28, "rev-vdW-DF2": 1.21, "ωB97M-V": 1.47}, "agreement": "The slab's 5 methods with dispersion span 0.26 eV, or 21% of r²SCAN+rVV10's value."}, {"quantity": "energy of the highest saddle, from the reactants apart", "eV": {"r²SCAN+rVV10": -0.72, "HSE06-D3(BJ)": -0.77, "optB88-vdW": -0.71, "rev-vdW-DF2": -0.55, "ωB97M-V": -0.53}, "agreement": "The slab's 5 methods with dispersion agree on the sign, and span 0.24 eV, or 33% of r²SCAN+rVV10's value."}, {"quantity": "reaction energy with all the products on the surface, from the reactants apart", "eV": {"r²SCAN+rVV10": -2.47, "HSE06-D3(BJ)": -2.57, "optB88-vdW": -2.53, "rev-vdW-DF2": -2.28, "ωB97M-V": -2.49}, "agreement": "The slab's 5 methods with dispersion agree on the sign, and span 0.29 eV, or 12% of r²SCAN+rVV10's value."}, {"quantity": "reaction energy with the by-product in the gas, from the reactants apart", "eV": {"r²SCAN+rVV10": -2.37, "HSE06-D3(BJ)": -2.41, "optB88-vdW": -2.37, "rev-vdW-DF2": -2.18, "ωB97M-V": -2.37}, "agreement": "The slab's 5 methods with dispersion agree on the sign, and span 0.23 eV, or 10% of r²SCAN+rVV10's value."}, {"quantity": "desorption energy of the by-product, which includes the surface's relaxation afterwards, with no barrier searched for", "eV": {"r²SCAN+rVV10": 0.1, "HSE06-D3(BJ)": 0.16, "optB88-vdW": 0.16, "rev-vdW-DF2": 0.1, "ωB97M-V": 0.12}, "agreement": "The slab's 5 methods with dispersion agree on the sign, and span 0.06 eV, or 60% of r²SCAN+rVV10's value."}], "states": [{"state": "the saddle", "is": "a saddle", "energy_eV": -0.72, "lengths_Å": {"H104–C111": 1.4, "Al106–N97": 1.84, "N103–H104": 1.34, "Al106–C111": 2.18, "H99–N103": 1.02, "N97–H99": 3.01}, "angles_deg": {"N103–H104–C111": 155, "Al106–C111–H104": 78, "C111–Al106–N97": 115, "H99–N97–Al106": 92}, "imaginary_wavenumber_per_cm": 1136, "bonded_neighbours_Å": {"N97": "H98 1.02, Si63 1.70, Al106 1.84", "H99": "N103 1.02", "N103": "H99 1.02, H105 1.02, H104 1.34, Si71 1.79", "H104": "N103 1.34, C111 1.40", "Al106": "O118 1.74, N97 1.84, C107 1.98, C111 2.18", "C111": "H113 1.09, H112 1.09, H114 1.10, H104 1.40, Al106 2.18"}, "bader_charges_e": {"N97": -1.96, "H99": 0.41, "N103": -1.46, "H104": 0.42, "Al106": 2.48, "C111": -0.61}, "gap_eV": {"r²SCAN+rVV10": 3.93, "HSE06-D3(BJ)": 4.69}, "dipole_e_Å": 0.09}, {"state": "the path's end", "is": "a minimum", "energy_eV": -2.47, "lengths_Å": {"H104–C111": 1.09, "Al106–N97": 1.86, "N103–H104": 3.3, "Al106–C111": 4.31, "H99–N103": 1.01, "N97–H99": 4.2}, "bonded_neighbours_Å": {"N97": "H98 1.02, Si63 1.69, Al106 1.86", "H99": "N103 1.01", "N103": "H99 1.01, H105 1.01, Si71 1.72", "H104": "C111 1.09", "Al106": "O118 1.75, N97 1.86, N72 2.01, C107 1.98", "C111": "H114 1.09, H113 1.09, H104 1.09, H112 1.09"}, "bader_charges_e": {"N97": -1.97, "H99": 0.38, "N103": -1.55, "H104": 0.03, "Al106": 2.5, "C111": -0.02}, "gap_eV": {"r²SCAN+rVV10": 3.91, "HSE06-D3(BJ)": 4.69}, "dipole_e_Å": 0.01, "other_bonds_since_the_reactants": "N72–Al106 formed"}, {"state": "the surface after the step", "is": "a minimum", "lengths_Å": {"Al106–N97": 1.88, "H99–N103": 1.01, "N97–H99": 3.33}, "bonded_neighbours_Å": {"N97": "H98 1.02, Si63 1.71, Al106 1.88", "H99": "N103 1.01", "N103": "H99 1.01, H105 1.01, Si71 1.71", "Al106": "O118 1.77, N97 1.88, N72 2.01, C107 1.97"}, "bader_charges_e": {"N97": -1.96, "H99": 0.38, "N103": -1.57, "Al106": 2.5}, "gap_eV": {"r²SCAN+rVV10": 3.97, "HSE06-D3(BJ)": 4.76}, "band_edges_from_the_vacuum_eV": {"r²SCAN+rVV10": {"highest_filled": -5.23, "lowest_empty": -1.26}, "HSE06-D3(BJ)": {"highest_filled": -5.87, "lowest_empty": -1.11}}, "dipole_e_Å": 0.03, "other_bonds_since_the_reactants": "N72–Al106 formed"}]}], "rates": {"about": "Rates are by transition-state theory, from each named method's energies on r²SCAN+rVV10's structures, with a value for each temperature. The spread is the range of the methods' logarithms. rev-vdW-DF2 and optB88-vdW are close kin, so their agreement shows little. Gases are ideal, with their translation, rigid rotation, symmetry number and spin. Calculated vibrations are r²SCAN+rVV10's harmonic ones, of the whole molecule and of the surface's light atoms that it engages. A small imaginary one counts as real, and any under 50 cm⁻¹ is raised to that. Estimated vibrations come from a rule of ours, which turns a gas's rigid motions into soft vibrations and is fitted to calculated ones, so their prefactors are only typical ones. On 919 calculated states, most of them outside that fit, it misses the free energy's thermal part by 12% on average (about 13-fold in a rate at 280 °C), and by far more with bulky ligands, so it's shifted to match a like calculated state where there is one. Every site is taken to cover 0.2 nm², to match the calculated one, to ignore its neighbours and to trap each molecule that strikes it while it's empty. Desorption follows from that by detailed balance. “At once” marks a constant over kT/h, about 10¹³ s⁻¹, where this theory fails and no spread is given. A reaction's rate is how fast an unreacted site is converted for good, if that were its only reaction. A product can fall back until its by-product leaves, or until a further step uses it up, which is assumed to take a second. Only the time that a site spends unreacted is counted, so a rate can exceed that step's. The rate includes the wait for a molecule, so it can't exceed the collisions, and methods that all reach that limit may still differ on the barrier. Tunnelling, other conformers and a weakly bound molecule's free gliding are left out, so the spread isn't the whole error. These are single steps on an ideal face, and not rates of growth.", "celsius": [150, 250, 350, 450], "gas_pressure_Pa": 10, "log10_collisions_with_a_site_per_second": [4.4, 4.3, 4.3, 4.3], "the_whole_molecule": {"vibrations": "calculated", "entropy_of_adsorption_J_per_mol_K_at_250_C_and_1_bar": -234, "desorption": {"log10_prefactor_per_second_at_250_C": 20.4, "arrhenius_activation_energy_eV_at_250_C": {"r²SCAN+rVV10": 1.87, "rev-vdW-DF2": 1.65, "optB88-vdW": 1.88, "HSE06-D3(BJ)": 2.0, "ωB97M-V": 1.89}, "log10_rate_constant_per_second": {"r²SCAN+rVV10": [-1.9, 2.3, 5.2, 7.3], "rev-vdW-DF2": [0.7, 4.5, 7.0, 8.8], "optB88-vdW": [-2.1, 2.2, 5.1, 7.2], "HSE06-D3(BJ)": [-3.4, 1.1, 4.2, 6.4], "ωB97M-V": [-2.2, 2.2, 5.1, 7.2], "spread": [4.1, 3.4, 2.8, 2.4]}}, "log10_share_of_sites_taken_if_it_did_not_react": {"r²SCAN+rVV10": [0.0, 0.0, -1.0, -3.0], "rev-vdW-DF2": [0.0, -0.4, -2.7, -4.6], "optB88-vdW": [0.0, 0.0, -0.9, -3.0], "HSE06-D3(BJ)": [0.0, 0.0, -0.3, -2.2], "ωB97M-V": [0.0, 0.0, -0.8, -2.9], "spread": [0.0, 0.4, 2.4, 2.4]}}, "reactions": [{"equation": "N–H* + AlMe₂(OiPr) → N–AlMe₂* + iPrOH", "vibrations": "calculated", "over_its_transition_state_from_the_bound_molecule": {"log10_prefactor_per_second_at_250_C": 12.5, "arrhenius_activation_energy_eV_at_250_C": {"r²SCAN+rVV10": 0.54, "rev-vdW-DF2": 0.5, "optB88-vdW": 0.56, "HSE06-D3(BJ)": 0.58, "ωB97M-V": 0.7}, "log10_rate_constant_per_second": {"r²SCAN+rVV10": [6.1, 7.3, 8.2, 8.8], "rev-vdW-DF2": [6.6, 7.7, 8.5, 9.1], "optB88-vdW": [5.9, 7.2, 8.0, 8.7], "HSE06-D3(BJ)": [5.6, 7.0, 7.9, 8.5], "ωB97M-V": [4.1, 5.7, 6.8, 7.6], "spread": [2.5, 2.0, 1.7, 1.5]}}, "log10_reverse_rate_constant_per_second": {"r²SCAN+rVV10": [9.8, 10.4, 10.8, 11.1], "rev-vdW-DF2": [10.0, 10.6, 10.9, 11.2], "optB88-vdW": [9.8, 10.3, 10.7, 11.0], "HSE06-D3(BJ)": [9.5, 10.2, 10.6, 10.9], "ωB97M-V": [8.6, 9.4, 9.9, 10.3], "spread": [1.4, 1.2, 1.0, 0.9]}, "desorption_of_its_by_product": {"log10_prefactor_per_second_at_250_C": 17.4, "arrhenius_activation_energy_eV_at_250_C": {"r²SCAN+rVV10": 0.85, "rev-vdW-DF2": 0.79, "optB88-vdW": 0.94, "HSE06-D3(BJ)": 0.81, "ωB97M-V": 0.81}, "log10_rate_constant_per_second": {"r²SCAN+rVV10": [7.2, 9.2, 10.5, 11.4], "rev-vdW-DF2": [8.0, 9.8, 11.0, 11.9], "optB88-vdW": [6.2, 8.4, 9.8, 10.8], "HSE06-D3(BJ)": [7.7, 9.6, 10.8, 11.7], "ωB97M-V": [7.7, 9.6, 10.8, 11.7], "spread": [1.8, 1.4, 1.2, 1.1]}}, "log10_chance_that_a_colliding_molecule_reacts_before_it_leaves": {"r²SCAN+rVV10": [0.0, 0.0, 0.0, 0.0], "rev-vdW-DF2": [0.0, 0.0, 0.0, -0.2], "optB88-vdW": [0.0, 0.0, 0.0, 0.0], "HSE06-D3(BJ)": [0.0, 0.0, 0.0, 0.0], "ωB97M-V": [0.0, 0.0, 0.0, -0.1], "spread": [0.0, 0.0, 0.0, 0.2]}, "log10_rate_per_site_per_second_if_it_were_the_only_reaction": {"r²SCAN+rVV10": [3.4, 4.3, 4.3, 4.2], "rev-vdW-DF2": [4.2, 4.3, 4.3, 4.0], "optB88-vdW": [2.4, 4.3, 4.3, 4.2], "HSE06-D3(BJ)": [3.7, 4.3, 4.3, 4.3], "ωB97M-V": [3.2, 4.3, 4.3, 4.1], "spread": [1.8, 0.0, 0.0, 0.3]}}, {"equation": "N–H* + AlMe₂(OiPr) → N–AlMe(OiPr)* + CH₄", "vibrations": "calculated and estimated", "over_its_transition_state_from_the_bound_molecule": {"log10_prefactor_per_second_at_250_C": 13.1, "log10_rate_constant_per_second": {"r²SCAN+rVV10": [-1.9, 1.0, 2.9, 4.3], "rev-vdW-DF2": [-1.3, 1.4, 3.3, 4.7], "optB88-vdW": [-2.1, 0.8, 2.8, 4.2], "HSE06-D3(BJ)": [-2.8, 0.2, 2.3, 3.8], "ωB97M-V": [-4.3, -1.0, 1.2, 2.9], "spread": [3.0, 2.4, 2.1, 1.8]}}, "log10_rate_per_site_per_second_if_it_were_the_only_reaction": {"r²SCAN+rVV10": [-1.9, 1.0, 1.9, 1.3], "rev-vdW-DF2": [-1.3, 1.1, 0.6, 0.1], "optB88-vdW": [-2.1, 0.8, 1.9, 1.3], "HSE06-D3(BJ)": [-2.8, 0.2, 2.0, 1.6], "ωB97M-V": [-4.3, -1.0, 0.4, 0.0], "spread": [3.0, 2.1, 1.6, 1.6]}}]}, "run_times": ["placing of the adsorbate's starts, by geometry alone: 4 s on 4 vCPUs (Intel Xeon).", "relaxations with a learned potential, and not DFT, 2 runs (125 atoms): 2 to 41 s each on one shared H100.", "anneals by molecular dynamics, and relaxations with a learned potential, and not DFT, 3 runs (113 to 125 atoms): 20 to 36 s each on one shared H100.", "search for poses with the learned potential PET-MAD-S 1.6.0 and D3 (125 atoms): 1,237 s on 16 vCPUs (AMD EPYC).", "r²SCAN+rVV10 relaxation, with the learned potential PET-MAD choosing the steps, 14 runs (105 to 125 atoms): 35 to 197 s each on 16 vCPUs (AMD EPYC, Intel Xeon).", "r²SCAN+rVV10 single point, with a search for lower electronic states, 15 runs (105 to 125 atoms): 45 to 153 s each on 16 vCPUs (AMD EPYC, Intel Xeon).", "r²SCAN+rVV10 relaxation of a molecule in the DFT code, with the learned potential PET-MAD choosing the steps, 3 runs (5 to 20 atoms): 20 to 171 s each on 8 vCPUs (AMD EPYC, Intel Xeon).", "r²SCAN+rVV10 single point of a molecule in the DFT code, with a search for lower electronic states, 3 runs (5 to 20 atoms): 26 to 133 s each on 8 vCPUs (AMD EPYC, Intel Xeon).", "search for the step's paths with the learned potential PET-MAD and D3(BJ), 2 runs (125 atoms): 3,428 to 5,762 s each on 32 vCPUs (AMD EPYC).", "first guesses at the step's saddles with the learned potential PET-MAD and D3(BJ), 2 runs (125 atoms): 365 to 415 s each on 16 vCPUs (AMD EPYC, Intel Xeon).", "searches for saddles and their ends with a learned potential, and not DFT, 6 runs (125 atoms): 26 to 199 s each on one shared H100.", "turning groups about their bonds, with no energies, 2 runs: 2 s each on 4 vCPUs (AMD EPYC).", "checks of the proposed structures with the learned potential PET-MAD and D3(BJ), 2 runs (125 atoms): 545 to 599 s each on 8 vCPUs (AMD EPYC).", "r²SCAN+rVV10 search for saddles and their ends in the DFT code, with the learned potential PET-MAD choosing the steps, 2 runs (125 atoms): 736 to 2,351 s each on 32 vCPUs (Intel Xeon).", "rev-vdW-DF2 single point of a molecule in the DFT code, with a search for lower electronic states, 3 runs (5 to 20 atoms): 17 to 150 s each on 8 vCPUs (AMD EPYC, Intel Xeon).", "optB88-vdW single point of a molecule in the DFT code, with a search for lower electronic states, 3 runs (5 to 20 atoms): 12 to 40 s each on 8 vCPUs (AMD EPYC).", "HSE06-D3(BJ) single point of a molecule in the DFT code, with a search for lower electronic states (20 atoms): 12 s on one H100.", "ωB97M-V single point of a molecule in the DFT code, with a search for lower electronic states (20 atoms): 17 s on one H100.", "HSE06-D3(BJ) single point of a molecule in the DFT code, with a search for lower electronic states, 2 runs (5 to 12 atoms): 20 to 21 s each on 8 vCPUs (AMD EPYC, Intel Xeon).", "ωB97M-V single point of a molecule in the DFT code, with a search for lower electronic states, 2 runs (5 to 12 atoms): 70 to 78 s each on 8 vCPUs (AMD EPYC, Intel Xeon).", "rev-vdW-DF2 single point, with a search for lower electronic states, 3 runs (105 to 125 atoms): 30 to 79 s each on 16 vCPUs (AMD EPYC).", "optB88-vdW single point, with a search for lower electronic states, 3 runs (105 to 125 atoms): 34 to 98 s each on 16 vCPUs (AMD EPYC, Intel Xeon).", "HSE06-D3(BJ) single point, with a search for lower electronic states (105 atoms): 18 s on one H200.", "ωB97M-V single point, with a search for lower electronic states (105 atoms): 25 s on one H200.", "rev-vdW-DF2 single points on 3 structures in the DFT code, with a search for lower electronic states (125 atoms): 402 s on 16 vCPUs (Intel Xeon).", "optB88-vdW single points on 3 structures in the DFT code, with a search for lower electronic states (125 atoms): 130 s on 16 vCPUs (AMD EPYC).", "HSE06-D3(BJ) single points on 3 structures in the DFT code, with a search for lower electronic states (125 atoms): 744 s on 16 vCPUs (AMD EPYC).", "ωB97M-V single points on 3 structures in the DFT code, with a search for lower electronic states (125 atoms): 1,737 s on 16 vCPUs (AMD EPYC).", "rev-vdW-DF2 single points on 4 structures in the DFT code, with a search for lower electronic states (125 atoms): 185 s on 16 vCPUs (Intel Xeon).", "optB88-vdW single points on 4 structures in the DFT code, with a search for lower electronic states (125 atoms): 177 s on 16 vCPUs (AMD EPYC).", "HSE06-D3(BJ) single points on 4 structures in the DFT code, with a search for lower electronic states (125 atoms): 911 s on 16 vCPUs (Intel Xeon).", "ωB97M-V single points on 4 structures in the DFT code, with a search for lower electronic states (125 atoms): 2,045 s on 16 vCPUs (AMD EPYC).", "r²SCAN+rVV10 force constants by finite differences in the DFT code, 16 runs (105 to 125 atoms): 230 to 1,542 s each on 16 vCPUs (AMD EPYC, Intel Xeon).", "r²SCAN+rVV10 force constants by finite differences in the DFT code, 2 runs (12 to 20 atoms): 1,054 to 1,429 s each on 8 vCPUs (Intel Xeon).", "HSE06-D3(BJ) single point, with a search for lower electronic states, 2 runs (125 atoms): 153 to 503 s each on 16 vCPUs (AMD EPYC, Intel Xeon).", "ωB97M-V single point, with a search for lower electronic states, 2 runs (125 atoms): 565 to 646 s each on 16 vCPUs (AMD EPYC).", "r²SCAN+rVV10 search for saddles and their ends in the DFT code, with the learned potential PET-MAD choosing the steps, 4 runs (125 atoms): 389 to 1,091 s each on 16 vCPUs (AMD EPYC, Intel Xeon)."]}